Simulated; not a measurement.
{"formula": "Cs2Ca2BiSb", "space_group": "P4mm", "property": "spin–orbit splittings at the band edges", "method": {"name": "r²SCAN with spin–orbit coupling", "program": "dft", "known_error": "In our tests on 11 semiconductors with no atom heavier than tellurium, r²SCAN's split-off energies were typically 5% under the measured ones (in Carrier and Wei, arXiv:cond-mat/0403409), while its gaps are usually too narrow, and its spin splittings have had only one test against measurement (Sakano et al., arXiv:1205.3005)."}, "notes": ["The bands, and so the gap, were made self-consistent with spin–orbit coupling, with no atom moved.", "The remaining notes are on the crystal's structure and ground state.", "Without spin–orbit coupling, the gap in r²SCAN+rVV10 of a compound of Pb, Bi or Po can be far wider than the real one, as it is in PbTe and Bi₂Te₃.", "With spin–orbit coupling a gap in r²SCAN+rVV10 is usually too narrow, so it needn't be nearer the real one than the gap without."], "structure": {"cell": {"a": 5.442, "c": 8.81}, "sites": [["Cs", "1a", 0, 0, 0], ["Cs", "1b", 0.5, 0.5, 0.2681], ["Ca", "2c", 0.5, 0, 0.6385], ["Bi", "1a", 0, 0, 0.4442], ["Sb", "1b", 0.5, 0.5, 0.8224]], "relaxed_in": "r²SCAN+rVV10", "starting_structure": "a calculated one from the Open Quantum Materials Database"}, "values": {"r²SCAN_gap_without_the_coupling_eV": 1.92, "r²SCAN_gap_with_the_coupling_eV": 1.56, "valence_top_at": "Z", "conduction_bottom_at": "Γ", "valence_spin_splitting_meV": 0, "valence_spin_splitting_coefficient_α_eV_Å": "under 0.05", "conduction_spin_splitting_meV": 0, "conduction_spin_splitting_coefficient_α_eV_Å": "under 0.05"}, "ground_state": {"method": "r²SCAN+rVV10", "program": "dft", "energy_above_hull_meV_per_atom": 1, "magnetic_order": "none"}, "notes_on_the_results": {"notes": ["Without the coupling, neither edge is a threefold level that lies clear of the other bands, so no split-off energy is given.", "Spins at the valence edge: the band's two branches lie within 1 meV of each other. Near Z they have no splitting that is linear in k, or one with a coefficient under 0.05 eV Å.", "Spins at the conduction edge: the band's two branches lie within 1 meV of each other. Near Γ they have no splitting that is linear in k, or one with a coefficient under 0.05 eV Å. The fit gives about 0.036, which is too small to be resolved here."]}, "run_times": {"this_property": ["r²SCAN single point, 2 runs (6 atoms): 8 s (36 k-points) and 15 s (150 k-points) on 4 vCPUs (Intel Xeon).", "r²SCAN single point with band energies, 2 runs (6 atoms, 36 k-points): 8 s (bands at 16 k-points) and 12 s (bands at 44 k-points) on 4 vCPUs (AMD EPYC).", "r²SCAN+SOC single point with band energies (6 atoms, 36 k-points, with a search for the band edges over many further k-points): 21 s on 16 vCPUs (Intel Xeon).", "Together these used 8.5 vCPU-minutes."]}}